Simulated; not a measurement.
{"formula": "Re4O9Cl8", "space_group": "P-1", "property": "spin–orbit splittings at the band edges", "method": {"name": "r²SCAN with spin–orbit coupling", "program": "dft", "known_error": "In our tests on 11 semiconductors with no atom heavier than tellurium, r²SCAN's split-off energies were typically 5% under the measured ones (in Carrier and Wei, arXiv:cond-mat/0403409), while its gaps are usually too narrow, and its spin splittings have had only one test against measurement (Sakano et al., arXiv:1205.3005)."}, "notes": ["The bands, and so the gap, were made self-consistent with spin–orbit coupling, with no atom moved.", "The crystal has an inversion, which with time reversal keeps every level twofold, so no band's spins are split.", "Coordinates of k are in the reciprocal axes of the conventional cell."], "caution": "The crystal's structure or ground state is in some doubt; see the notes after the results.", "values": {"r²SCAN_gap_without_the_coupling_eV": 1.12, "r²SCAN_gap_with_the_coupling_eV": 1.08, "valence_top_at": "Γ", "conduction_bottom_at": "zone-boundary point k = (0.5, 0.5, 0.5)", "valence_spin_splitting_meV": 0, "valence_spin_splitting_coefficient_α_eV_Å": 0, "conduction_spin_splitting_meV": 0, "conduction_spin_splitting_coefficient_α_eV_Å": 0}, "structure": {"cell": {"a": 5.892, "b": 6.015, "c": 12.574, "alpha": 76.68, "beta": 88.55, "gamma": 84.24}, "sites": [["Re", "2i", 0.1291, 0.6702, 0.3506], ["Re", "2i", 0.1521, 0.8961, 0.8886], ["O", "1a", 0, 0, 0], ["O", "2i", 0.1028, 0.7992, 0.2137], ["O", "2i", 0.1294, 0.4017, 0.598], ["O", "2i", 0.3086, 0.4289, 0.3638], ["O", "2i", 0.3319, 0.6879, 0.9582], ["Cl", "2i", 0.1581, 0.2934, 0.1334], ["Cl", "2i", 0.2514, 0.856, 0.7138], ["Cl", "2i", 0.2741, 0.901, 0.4375], ["Cl", "2i", 0.3701, 0.2027, 0.855]], "relaxed_in": "r²SCAN+rVV10", "starting_structure": "a calculated one from the Materials Project"}, "ground_state": {"method": "r²SCAN+rVV10", "program": "dft", "energy_above_hull_meV_per_atom": 15, "magnetic_order": "none"}, "notes_on_the_results": {"notes": ["Without the coupling, neither edge is a threefold level that lies clear of the other bands, so no split-off energy is given.", "The remaining notes are on the crystal's structure and ground state.", "In our tests on crystals of molecules, so narrow a gap in r²SCAN+rVV10 was typically 25 to 40% narrower than HSE06's."]}, "run_times": {"this_property": ["r²SCAN single point (21 atoms, 24 k-points): 24 s on 4 vCPUs (Intel Xeon).", "r²SCAN single point (21 atoms, 96 k-points): 8 s on 16 vCPUs (AMD EPYC).", "r²SCAN single point with band energies, 2 runs (21 atoms, 24 k-points): 6 s (bands at 46 k-points) and 16 s (bands at 107 k-points) on 16 vCPUs.", "r²SCAN+SOC single point with band energies (21 atoms, 24 k-points, with a search for the band edges over many further k-points): 25 s on 16 vCPUs (AMD EPYC).", "Together these used 16 vCPU-minutes."]}}